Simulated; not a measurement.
{"formula": "Ba2V4Te3O18", "space_group": "C2/c", "property": "relaxed structure and ground state", "method": {"name": "PBEsol", "program": "dft", "in_general": "The crystal is relaxed with density functional theory in a plane-wave PAW code, using PBEsol, a GGA functional, with spin. DFT starts from a learned potential's guess (PET-MAD or PET-OMat) where that lies near the starting structure, and from the starting structure too where the guess goes far. A few collinear magnetic orders are tried wherever a moment survives, and the relaxation keeps the starting symmetry unless such an order lowers it. All this is at 0 K, for perfectly ordered crystals, without zero-point energy, spin–orbit coupling, a Hubbard U or long-range dispersion forces."}, "values": {"volume_Å3_per_atom": 14.95, "density_g_per_cm3": 4.73, "formation_energy_eV_per_atom": -2.145, "band_gap_eV": 2.7, "least_direct_gap_eV": 2.78, "magnetic_order": "none"}, "structure": {"cell": {"a": 20.011, "b": 5.579, "c": 14.647, "beta": 99.16}, "sites": [["Ba", "8f", 0.1632, 0.071, 0.2911], ["V", "8f", 0.0164, 0.1145, 0.1006], ["V", "8f", 0.2265, 0.0278, 0.0881], ["Te", "4e", 0, 0.6327, 0.25], ["Te", "8f", 0.1123, 0.4112, 0.9663], ["O", "8f", 0.0299, 0.1799, 0.9837], ["O", "8f", 0.0429, 0.1358, 0.683], ["O", "8f", 0.0569, 0.2374, 0.3828], ["O", "8f", 0.0754, 0.3003, 0.153], ["O", "8f", 0.092, 0.3118, 0.8406], ["O", "8f", 0.1715, 0.131, 0.9849], ["O", "8f", 0.1908, 0.1848, 0.6402], ["O", "8f", 0.1941, 0.41, 0.4308], ["O", "8f", 0.2369, 0.2516, 0.1631]], "relaxed_in": "PBEsol", "starting_structure": "a measured one from the Crystallography Open Database", "before_relaxation": {"space_group": "C2/c", "cell": {"a": 19.81, "b": 5.619, "c": 14.817, "beta": 98.87}, "sites": [["Ba", "8f", 0.164, 0.0646, 0.2953], ["V", "8f", 0.0176, 0.0934, 0.1012], ["V", "8f", 0.2258, 0.0166, 0.0868], ["Te", "4e", 0, 0.6253, 0.25], ["Te", "8f", 0.1101, 0.3997, 0.9691], ["O", "8f", 0.0253, 0.1855, 0.9816], ["O", "8f", 0.0456, 0.155, 0.6861], ["O", "8f", 0.0528, 0.2106, 0.3734], ["O", "8f", 0.0802, 0.2718, 0.1486], ["O", "8f", 0.0906, 0.3262, 0.8438], ["O", "8f", 0.1667, 0.1241, 0.9864], ["O", "8f", 0.1944, 0.2002, 0.6409], ["O", "8f", 0.1944, 0.4144, 0.4371], ["O", "8f", 0.237, 0.2387, 0.1606]]}}, "measured": ["Measured at an unlisted temperature: a = 19.810 Å, b = 5.619 Å, c = 14.817 Å and β = 98.87° (Liang et al., Journal of Solid State Chemistry, 2017; COD 1560485). The relaxed volume is 0.9% smaller. In the measured cell, the relaxed fractional coordinates put every atom within 0.22 Å of its measured place."], "notes_on_the_results": {"notes": ["Relaxed Ba₂V₄Te₃O₁₈: space group C2/c, 54 atoms in the primitive cell, 14.95 Å³ per atom, 4.73 g/cm³", "Neighbours: Ba has 10 O at 2.68 to 3.24 Å [1 more O at 3.84 Å]. V1 has 5 O (4 at 1.67 to 1.87 and 1 at 2.17 Å). V2 has 4 O at 1.64 to 1.82 Å [VO₄ tetrahedron, uneven bonds, angles 105 to 115°]. Te1 has 4 O (2 at 1.91 and 2 at 2.11 Å). Te2 has 5 O (4 at 1.90 to 2.14 and 1 at 2.48 Å). O1 has 2 V at 1.81 and 2.17 Å and 1 Te at 2.14 Å. O2, O6 and O8 have 1 V at 1.78 to 1.87 Å, 1 Te at 1.91 to 2.05 Å (V–O–Te 129 to 137°) and 1 Ba at 2.78 to 3.03 Å. O3 has 1 V at 1.67 Å, 1 Te at 2.48 Å (V–O–Te 126°) and 1 Ba at 2.85 Å. O4 has 1 V at 1.67 Å and 1 Ba at 2.77 Å. O5 has 2 Te at 1.90 and 2.11 Å (127° apart) and 1 Ba at 2.73 Å. O7 has 1 V at 1.64 Å and 2 Ba at 2.76 and 3.24 Å. O9 has 1 V at 1.65 Å and 2 Ba at 2.68 and 2.75 Å. The shortest V–V distance is 3.18 Å and Ba–V 3.42 Å.", "DFT ends in this structure both from the starting structure and from a learned potential's guess.", "Formation energy: −2.145 eV per atom, from bcc Ba (space group Im-3m), bcc V (space group Im-3m), trigonal Te (space group P3_121) and O₂ molecules.", "Magnetism: no moments survive from a start with parallel spins.", "Band gap (PBEsol): 2.70 eV, indirect, from the zone-boundary point k = (1, 0, 0) to a point near k = (0, 0.12, 0). The least direct gap is 2.78 eV, at a point near k = (1, 0.07, 0). Here k is in the reciprocal axes of the conventional cell."]}, "run_times": {"this_calculation": ["The learned potential PET-OMat, first guess at the structure, which DFT may not use (54 atoms): 11 s on 4 vCPUs (Intel Xeon).", "PBEsol single point, 3 runs (54 atoms): from 22 s to 24 s (both of those: 15 k-points, spin-polarised) on 16 vCPUs, summing to 68 s.", "PBEsol relaxation, 2 runs (54 atoms): 26 s (15 k-points, 12 steps) and 34 s (10 k-points, 11 steps) on 16 vCPUs.", "PBEsol single point with band energies, 3 runs (54 atoms, 15 k-points): from 20 s (bands at 36 k-points) to 34 s (bands at 59 k-points) on 16 vCPUs (AMD EPYC), summing to 79 s.", "Together these used 56 vCPU-minutes."]}}